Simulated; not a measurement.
{"material": "amorphous SiO₂/largely crystalline HfO₂ with an oxide layer of 50% Al and 50% Dy", "family": "dipole layers between amorphous silica and largely crystalline hafnia", "design": {"dopant": "Al", "codopant": "Dy", "share": 50}, "added_cations_1e14_per_cm2": {"Al": 3.63, "Dy": 3.63}, "method": "Learned potentials made this structure. NEP89 quenched the two films, and PET-MAD relaxed them, and then, with every mass set to 25 u, melted the middle of the stack at 5000 K, held it at 3200 K for 4.5 ps, cooled it to 1400 K in 9 ps and then to 100 K, and relaxed it. r²SCAN in our DFT code at 500 eV (PAW, Γ point, dipole correction) then relaxed it for up to 12 steps, towards 0.12 eV/Å. Atoms tagged 0 stayed where the potentials put them, and those tagged 2 moved as one body. The undoped stacks' and crystalline oxides' values were calculated beforehand in our DFT code, with the same PAW files. A threshold shift is the vacuum step of a blank, which is the same stack with a layer of HfO₂, less this stack's. The learned potential is poor for open 4f shells, so it melted Y in place of Dy, and only the DFT relaxation tells the two apart. There Dy is trivalent, with its 4f electrons held in the core, so their levels are left out of the gap.", "check_against_measurements": "This method missed its check: for six elements, differences between mean shifts were 0.32 V off, where 0.25 was allowed and predicting no change gives 0.44. That supports a large change's direction, and not its size. The other quantities are unchecked. Measured with Al alone, in other stacks: +40 mV for each 10¹⁴/cm² (Suarez-Segovia et al., IEEE Electron Device Letters), and +0.12 V for 0.56 nm of its oxide (Zheng et al., IEEE Transactions on Electron Devices, 2022). Measured with Dy alone, in other stacks: about −0.25 V from a 1 nm cap, of which an unknown share reached the interface (Van Elshocht et al., Journal of Vacuum Science and Technology B 27, 209, 2009).", "limits": "There is no silicon channel, gate metal or fixed charge, and the layer was put at the interface by hand. The potentials have no explicit long-range electrostatics. PET-MAD's energies favour large dipoles more than r²SCAN's do, so it probably exaggerates differences between layers. The slab's free faces can set its gap. The melt's height is fixed by an assumed volume for each oxide, which the added thickness mostly repeats.", "note": "This is one small glass. Its step scatters from glass to glass by 0.6 to 1.2 V, depending on the layer, so only the mean of many is a prediction. A state's shares are as our DFT code divides it among the atoms, and another division would give other shares.", "caution": "Some of these results are doubtful; see the notes after them.", "zero_of_the_shifts": "The blank only adds HfO₂ to HfO₂, which should shift nothing, yet its vacuum step lies 0.26 ± 0.05 V from that of the stack with no layer, for an unknown cause. So the zero of these shifts is unsure by about that much, and those from the blank were mostly more negative than the measured ones. This layer's mean shift is negative from the blank and positive from the stack with no layer, so the calculation doesn't show which way it moves a threshold.", "threshold_shift_of_all_cells_V": {"mean": -0.203, "standard_error": 0.077, "cells": 127, "mean_from_the_stack_with_no_layer": 0.067}, "r2SCAN": {"vacuum_step_hafnia_less_silica_eV": -0.917, "slab_gap_eV": 4.162, "highest_filled_state_shares": {"Si": 0.0, "O": 0.96, "Hf": 0.04, "Al": 0.0, "Dy": 0.0}, "lowest_empty_state_shares": {"Si": 0.01, "O": 0.48, "Hf": 0.45, "Al": 0.02, "Dy": 0.05}, "threshold_shift_V": -0.324, "largest_force_left_eV_per_angstrom": 0.063, "dopants": {"Al": {"effective_coordination_number": 3.95, "oxygen_bond_angstrom": 1.748, "share_of_its_oxygens_on_Si": 0.42, "share_of_its_oxygens_on_Hf": 0.5}, "Dy": {"effective_coordination_number": 4.78, "oxygen_bond_angstrom": 2.256, "share_of_its_oxygens_on_Si": 0.65, "share_of_its_oxygens_on_Hf": 0.41}}, "Si_O_Si_bridges": 41, "oxygens_on_one_Si": 14, "O_O_bonds": 0}, "structure_from_the_learned_potentials": {"cell_angstrom": [10.5, 10.5, 29.0], "elements": "Si Si O O O O Si Si O Si Si Si O O Si O O O O O Si Si Si O Si Si O O Si Si O Si O O O O O Si Si O O O O O O O O O O O Si O Si O O O Si O O O Si O O O O O O O O Si Si O O O O O Hf Hf Hf O O O Hf O O O O O Hf O Hf O Hf O O O O Hf O O Hf O Hf Hf Hf O O Hf Hf O Hf O O O O O Hf O O O O O Hf Hf Hf O Hf O Hf O O O O O O Hf O O O O O Hf O Hf Al O O Al O Al Al Dy Dy O O O O O Dy O Dy O O O", "tags": "11101110100010000010101010011111000100001110011001001010010111100110010111211111121212222121212112221222111211222212111221212112221111222222112111111111111111111111", "positions_angstrom": [[10.326, 9.865, 13.638], [8.108, 1.04, 9.211], [1.84, 5.683, 9.569], [2.651, 1.291, 7.253], [3.902, 10.009, 13.718], [7.494, 8.255, 12.883], [4.384, 10.26, 12.168], [8.625, 1.405, 6.143], [5.912, 6.601, 11.593], [2.862, 2.906, 7.183], [1.826, 6.92, 8.536], [10.411, 3.842, 6.094], [9.341, 4.33, 15.758], [6.499, 3.457, 7.417], [7.624, 4.631, 7.461], [4.256, 3.054, 6.262], [7.015, 5.874, 6.637], [8.949, 10.359, 5.721], [5.48, 9.21, 11.609], [7.37, 8.236, 5.595], [0.166, 0.405, 10.953], [3.783, 0.12, 7.29], [2.799, 4.453, 9.956], [3.461, 9.398, 6.259], [6.58, 8.061, 11.594], [7.291, 8.768, 8.801], [8.755, 1.414, 7.786], [8.245, 3.203, 13.385], [9.291, 4.218, 12.623], [7.742, 3.861, 10.23], [9.133, 3.924, 11.029], [0.434, 4.214, 16.204], [2.096, 7.242, 5.39], [6.136, 8.044, 7.911], [7.091, 1.838, 5.657], [2.486, 2.58, 13.591], [9.135, 4.276, 7.006], [0.604, 6.722, 5.877], [6.324, 7.329, 6.448], [3.176, 3.6, 8.642], [9.989, 8.257, 14.131], [0.0, 9.688, 12.024], [7.381, 2.356, 9.782], [7.843, 4.937, 9.024], [9.776, 2.42, 5.512], [7.473, 8.088, 10.234], [1.762, 8.272, 9.427], [1.421, 3.504, 6.676], [3.222, 7.095, 7.713], [9.044, 5.76, 12.911], [3.409, 7.758, 6.235], [8.639, 8.682, 7.842], [5.293, 5.155, 11.642], [4.869, 7.239, 5.726], [3.079, 9.87, 11.268], [10.0, 7.893, 5.612], [8.78, 8.806, 6.194], [1.238, 0.21, 9.752], [7.026, 10.352, 9.049], [6.531, 4.116, 11.312], [1.448, 2.898, 12.414], [4.819, 4.498, 13.055], [2.123, 3.589, 11.121], [5.224, 0.85, 7.066], [3.758, 9.966, 8.751], [1.475, 5.075, 15.4], [4.184, 5.056, 10.506], [0.204, 5.249, 5.257], [0.657, 6.54, 7.495], [2.503, 9.683, 9.777], [5.748, 2.313, 6.545], [9.236, 0.634, 10.271], [9.003, 5.838, 19.954], [4.266, 1.817, 18.786], [7.855, 2.501, 23.738], [1.646, 0.767, 18.061], [5.551, 5.904, 18.044], [0.33, 2.389, 18.475], [5.314, 9.655, 17.55], [9.414, 8.187, 18.914], [0.306, 3.863, 13.066], [2.605, 6.006, 23.732], [7.674, 7.593, 19.65], [10.297, 2.504, 23.681], [10.412, 9.661, 16.639], [7.857, 6.0, 23.733], [2.598, 9.505, 23.735], [10.25, 7.757, 21.724], [9.002, 7.753, 23.31], [8.887, 2.99, 18.562], [6.415, 9.501, 22.21], [1.5, 2.367, 20.048], [9.002, 0.75, 23.313], [6.01, 3.928, 18.164], [7.528, 4.248, 21.921], [6.312, 7.88, 18.153], [9.624, 0.693, 18.993], [3.749, 0.752, 23.311], [5.001, 0.751, 21.726], [7.53, 0.749, 21.925], [0.774, 8.139, 15.795], [5.001, 7.75, 21.724], [3.749, 7.754, 23.308], [3.751, 4.253, 23.312], [0.299, 9.637, 18.522], [7.06, 9.521, 20.102], [1.216, 10.041, 14.469], [1.165, 6.006, 22.205], [7.716, 0.848, 19.56], [1.409, 6.255, 20.077], [6.415, 6.0, 22.21], [7.529, 7.752, 21.923], [5.001, 4.251, 21.728], [10.252, 0.752, 21.725], [1.609, 9.538, 20.128], [10.298, 6.005, 23.678], [10.494, 6.325, 18.719], [4.294, 0.497, 16.438], [0.54, 4.462, 17.862], [2.279, 7.756, 21.916], [2.28, 0.755, 21.919], [3.913, 9.456, 18.996], [6.414, 2.498, 22.211], [5.225, 2.341, 17.041], [1.162, 9.506, 22.205], [6.856, 2.493, 20.172], [2.933, 0.821, 19.686], [10.293, 9.506, 23.68], [1.166, 2.504, 22.207], [2.604, 2.505, 23.736], [6.683, 0.633, 17.849], [10.066, 6.699, 16.631], [3.832, 6.442, 18.724], [3.803, 3.153, 15.958], [5.04, 9.501, 23.678], [9.002, 4.249, 23.308], [5.046, 2.501, 23.684], [5.048, 6.005, 23.684], [7.85, 9.501, 23.743], [2.28, 4.254, 21.921], [7.775, 5.734, 17.808], [7.67, 4.264, 19.489], [10.252, 4.25, 21.722], [2.778, 7.748, 19.668], [3.986, 8.534, 14.612], [4.654, 7.06, 13.916], [6.437, 5.958, 20.048], [8.634, 7.239, 13.621], [0.624, 1.623, 11.891], [8.576, 5.838, 16.284], [5.946, 7.059, 15.102], [3.536, 5.084, 14.819], [2.509, 1.23, 15.284], [5.271, 5.752, 16.085], [0.552, 2.534, 16.263], [6.568, 2.276, 15.409], [5.397, 8.622, 15.78], [5.004, 1.231, 12.128], [8.731, 2.13, 15.242], [7.678, 6.729, 15.073], [6.048, 2.661, 13.235], [1.428, 7.885, 18.062], [2.658, 7.84, 15.47], [9.22, 0.423, 14.096]]}, "structure_after_r2SCAN": {"cell_angstrom": [10.5, 10.5, 29.0], "elements": "Si Si O O O O Si Si O Si Si Si O O Si O O O O O Si Si Si O Si Si O O Si Si O Si O O O O O Si Si O O O O O O O O O O O Si O Si O O O Si O O O Si O O O O O O O O Si Si O O O O O Hf Hf Hf O O O Hf O O O O O Hf O Hf O Hf O O O O Hf O O Hf O Hf Hf Hf O O Hf Hf O Hf O O O O O Hf O O O O O Hf Hf Hf O Hf O Hf O O O O O O Hf O O O O O Hf O Hf Al O O Al O Al Al Dy Dy O O O O O Dy O Dy O O O", "tags": "11101110100010000010101010011111000100001110011001001010010111100110010111211111121212222121212112221222111211222212111221212112221111222222112111111111111111111111", "positions_angstrom": [[10.66, 9.814, 13.622], [8.146, 1.0, 9.218], [1.844, 5.663, 9.548], [2.651, 1.291, 7.253], [4.112, 10.046, 13.786], [7.682, 8.211, 12.864], [4.538, 10.335, 12.216], [8.625, 1.405, 6.143], [5.953, 6.646, 11.544], [2.862, 2.906, 7.183], [1.826, 6.92, 8.536], [10.411, 3.842, 6.094], [9.635, 4.337, 15.775], [6.499, 3.457, 7.417], [7.624, 4.631, 7.461], [4.256, 3.054, 6.262], [7.015, 5.874, 6.637], [8.949, 10.359, 5.721], [5.647, 9.279, 11.688], [7.37, 8.236, 5.595], [0.222, 0.368, 10.877], [3.783, 0.12, 7.29], [2.83, 4.466, 9.965], [3.461, 9.398, 6.259], [6.691, 8.072, 11.619], [7.291, 8.768, 8.801], [8.755, 1.414, 7.786], [8.209, 3.332, 13.416], [9.337, 4.235, 12.634], [7.779, 3.866, 10.247], [9.173, 3.987, 11.041], [0.72, 4.18, 16.232], [2.096, 7.242, 5.39], [6.136, 8.044, 7.911], [7.091, 1.838, 5.657], [2.437, 2.268, 13.489], [9.135, 4.276, 7.006], [0.604, 6.722, 5.877], [6.324, 7.329, 6.448], [3.176, 3.6, 8.642], [10.266, 8.235, 14.119], [0.27, 9.69, 12.002], [7.506, 2.339, 9.827], [7.843, 4.937, 9.024], [9.776, 2.42, 5.512], [7.534, 8.099, 10.226], [1.848, 8.23, 9.508], [1.421, 3.504, 6.676], [3.222, 7.095, 7.713], [9.273, 5.79, 12.928], [3.409, 7.758, 6.235], [8.639, 8.682, 7.842], [5.346, 5.187, 11.59], [4.869, 7.239, 5.726], [3.235, 9.933, 11.294], [10.0, 7.893, 5.612], [8.78, 8.806, 6.194], [1.328, 0.173, 9.719], [7.026, 10.352, 9.049], [6.556, 4.131, 11.298], [1.451, 2.824, 12.373], [4.832, 4.617, 13.028], [2.192, 3.67, 11.207], [5.224, 0.85, 7.066], [3.758, 9.966, 8.751], [1.812, 4.979, 15.431], [4.227, 5.096, 10.456], [0.204, 5.249, 5.257], [0.657, 6.54, 7.495], [2.585, 9.659, 9.832], [5.748, 2.313, 6.545], [9.27, 0.43, 10.209], [9.283, 5.893, 19.981], [4.442, 1.943, 18.758], [8.079, 2.566, 23.775], [1.933, 0.783, 18.09], [5.855, 5.979, 18.093], [0.588, 2.371, 18.504], [5.61, 9.715, 17.649], [9.726, 8.2, 18.909], [0.289, 3.691, 13.152], [2.829, 6.07, 23.769], [7.996, 7.677, 19.716], [10.52, 2.568, 23.718], [10.773, 9.639, 16.605], [8.081, 6.064, 23.77], [2.822, 9.569, 23.772], [10.474, 7.821, 21.761], [9.225, 7.817, 23.348], [9.172, 2.968, 18.825], [6.638, 9.565, 22.248], [1.732, 2.402, 20.078], [9.226, 0.814, 23.35], [6.256, 3.982, 18.179], [7.751, 4.312, 21.958], [6.659, 7.937, 18.19], [9.875, 0.663, 18.915], [3.972, 0.816, 23.348], [5.224, 0.815, 21.763], [7.754, 0.813, 21.962], [1.092, 8.095, 15.79], [5.225, 7.814, 21.761], [3.972, 7.818, 23.345], [3.975, 4.317, 23.349], [0.609, 9.65, 18.498], [7.371, 9.597, 20.146], [1.56, 9.901, 14.446], [1.389, 6.07, 22.242], [8.02, 0.957, 19.632], [1.681, 6.309, 20.111], [6.639, 6.064, 22.247], [7.752, 7.817, 21.96], [5.224, 4.316, 21.765], [10.476, 0.816, 21.762], [1.861, 9.575, 20.159], [10.521, 6.069, 23.715], [10.777, 6.339, 18.743], [4.562, 0.534, 16.51], [0.787, 4.447, 17.886], [2.502, 7.821, 21.954], [2.504, 0.82, 21.956], [4.201, 9.53, 19.079], [6.638, 2.562, 22.248], [5.546, 2.365, 17.031], [1.386, 9.57, 22.242], [7.048, 2.559, 20.218], [3.207, 0.89, 19.719], [10.516, 9.57, 23.717], [1.389, 2.569, 22.244], [2.827, 2.569, 23.774], [6.899, 0.73, 17.979], [10.381, 6.692, 16.641], [4.123, 6.552, 18.714], [4.408, 3.138, 15.538], [5.263, 9.565, 23.715], [9.226, 4.314, 23.345], [5.269, 2.565, 23.722], [5.271, 6.069, 23.721], [8.074, 9.566, 23.78], [2.503, 4.319, 21.958], [8.075, 5.702, 17.824], [7.914, 4.312, 19.555], [10.475, 4.315, 21.759], [3.048, 7.802, 19.715], [4.29, 8.572, 14.66], [5.069, 7.175, 13.949], [6.721, 6.043, 20.08], [8.874, 7.273, 13.619], [0.55, 1.726, 11.633], [8.879, 5.845, 16.311], [6.303, 7.185, 15.18], [3.852, 5.367, 14.859], [2.754, 1.161, 15.258], [5.605, 5.864, 16.127], [0.829, 2.509, 16.285], [6.968, 2.177, 15.543], [5.66, 8.702, 15.863], [5.137, 1.318, 12.256], [9.063, 2.188, 15.071], [8.01, 6.81, 15.132], [5.964, 2.764, 13.556], [1.752, 7.9, 18.058], [2.982, 7.676, 15.394], [9.609, 0.42, 14.07]]}, "notes_on_the_results": {"known_limit": "Where our DFT code holds a lanthanide's 4f shell in the core, it uses pslibrary's PAW files with an added f projector. That projector was set by agreement with VASP, so a repeat in VASP isn't wholly independent. "}, "run_times": ["melt and quench of 2 cells with the learned potential PET-MAD, 64 runs (164 atoms): 2,225 to 6,183 s each on 4 vCPUs (AMD EPYC, Intel Xeon).", "r²SCAN relaxation in our DFT code, 128 runs (164 atoms): 113 to 864 s each on 16 vCPUs (AMD EPYC, Intel Xeon).", "HSE06 single point in our DFT code, 4 runs (164 atoms): 510 to 821 s each on 16 vCPUs (AMD EPYC, Intel Xeon)."]}